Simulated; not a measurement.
{"formula": "CsGaGeO4", "space_group": "P6_3", "property": "spin–orbit splittings at the band edges", "method": {"name": "r²SCAN with spin–orbit coupling", "program": "dft", "known_error": "In our tests on 11 semiconductors with no atom heavier than tellurium, r²SCAN's split-off energies were typically 5% under the measured ones (in Carrier and Wei, arXiv:cond-mat/0403409), while its gaps are usually too narrow, and its spin splittings have had only one test against measurement (Sakano et al., arXiv:1205.3005)."}, "notes": ["The bands, and so the gap, were made self-consistent with spin–orbit coupling, with no atom moved.", "Coordinates of k are in the reciprocal axes of the conventional cell.", "The remaining notes are on the crystal's structure and ground state.", "The gap in r²SCAN is typically 20 to 30% too narrow, by our tests."], "values": {"r²SCAN_gap_without_the_coupling_eV": 4.0, "r²SCAN_gap_with_the_coupling_eV": 4.0, "valence_top_at": "near k = (0.25, 0.25, 0)", "conduction_bottom_at": "Γ", "valence_spin_splitting_meV": 10, "conduction_spin_splitting_meV": 0, "conduction_spin_splitting_coefficient_α_eV_Å": "under 0.05"}, "structure": {"cell": {"a": 5.508, "c": 9.316}, "sites": [["Cs", "2a", 0, 0, 0], ["Ga", "2b", "1/3", "2/3", 0.1901], ["Ge", "2b", "1/3", "2/3", 0.8064], ["O", "2b", "1/3", "2/3", 0.9934], ["O", "6c", 0.01, 0.6168, 0.7478]], "relaxed_in": "r²SCAN", "starting_structure": "a calculated one, made by putting other elements into a structure from the Materials Project or the Crystallography Open Database and relaxing it with the learned potential PET-OMat"}, "ground_state": {"method": "r²SCAN", "program": "dft", "energy_above_hull_meV_per_atom": 16, "magnetic_order": "none"}, "notes_on_the_results": {"notes": ["Without the coupling, neither edge is a threefold level that lies clear of the other bands, so no split-off energy is given.", "Spins at the valence edge: the band's two branches lie 10 meV apart. The edge is a valley away from the k-points at which time reversal makes them meet, so it has no linear coefficient.", "Spins at the conduction edge: the band's two branches lie within 1 meV of each other. Near Γ they have no splitting that is linear in k, or one with a coefficient under 0.05 eV Å."]}, "run_times": {"this_property": ["r²SCAN+SOC single point with band energies (14 atoms, 48 k-points, with a search for the band edges over many further k-points): 23 s on 16 vCPUs (AMD EPYC)."]}}